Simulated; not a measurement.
{"formula": "SrZn2(AsO4)2", "space_group": "P2_1/c", "property": "point defect", "of": {"defect": "Si on As's site", "site": ["As", "4e", 0.0595, 0.0827, 0.7512]}, "method": {"name": "r²SCAN supercell at one k-point, searched from several starting structures in PBEsol, relaxed in VASP, given its energies by single points in our DFT code, corrected for its size, and set against HSE06's band edges", "program": "VASP 6.6.1 for the supercells' structures, with our DFT code for their energies, our DFT code for the band edges and the permittivity, and pydefect 0.10.1 for the correction", "known_error": "Twenty-four acceptors' levels were 0.26 eV from measured ones on average, and mostly too deep, and localised holes were up to 0.8 eV too deep; formation energies were 0.5 eV off for Schottky and Frenkel pairs, nearly all in halides, and a like calculation of neutral oxygen vacancies was 0.8 eV off. All those tests but the oxygen vacancies' had VASP's energies for the supercells, and not our DFT code's. The cells weren't relaxed again in our DFT code, which would usually change the energies only slightly. A capture's relaxation and emission peak are more sensitive to that."}, "notes": ["Charges from +1 to −1 were calculated, in a supercell of 104 atoms whose images lie 12.4 Å apart. There, at one mean-value k-point, away from Γ, VASP relaxed eleven defect structures with PBEsol, and then, with r²SCAN, the best at each charge that the defect held. A relaxation stops, often at its first step in the second functional, once it is predicted to gain under 4 meV more in the first or 8 meV in the second, and that gain is counted. One that runs out of steps may have up to 50 meV left. The size correction (after Kumagai and Oba) uses a static permittivity of 7.1 to 7.6 by axis. Of two sites it is on the one that is lowest at a charge of −1, by 0.21 eV in PBEsol. Its other charges were started only there, and on another site its levels may differ.", "The remaining notes are on the crystal's structure and ground state.", "The gap in r²SCAN is typically 20 to 30% too narrow, by our tests."], "caution": "Some of these results are doubtful; see the notes after them.", "values": {"host_band_gap_eV": 5.08, "stable_charges": [0, -1], "further_charges_may_be_stable": true, "transition_levels": [{"charges": "0/-1", "above_valence_band_eV": 2.03, "below_conduction_band_eV": 3.05, "kind": "hole localised at the defect"}], "formation_energy_with_fermi_level_at_valence_band_top_eV": {"+1": null, "0": 1.64, "-1": 3.67}, "formation_energy_with_fermi_level_in_mid_gap_eV": 1.13, "growth_for_these_energies": {"favours_the_defect": "most", "chemical_potentials_from_elements_at_0_K_eV": {"Si": -6.86, "As": -2.33}, "in_equilibrium_with": ["O₂ gas at 1000 K and 1 bar", "solid Sr₃(AsO₄)₂ from the Materials Project", "solid SiO₂ from the Materials Project", "solid Zn₂SiO₄ from the Materials Project"]}, "unpaired_electrons": {"0": 1, "-1": 0}, "capture_of_a_carrier": {"charge_before": 0, "captures": "electron", "zero_phonon_line_eV": 3.05, "relaxation_energy_eV": 1.29, "mean_phonon_energy_meV": 61, "huang_rhys_factor": 21.1, "classical_barrier_to_nonradiative_capture_eV": 0.6, "emission_peak_if_radiative_eV": 1.76, "emission_width_at_300_K_eV": 0.73}}, "structure": {"cell": {"a": 8.597, "b": 9.753, "c": 9.278, "beta": 92.06}, "sites": [["Sr", "4e", 0.2487, 0.0834, 0.1149], ["Zn", "4e", 0.0769, 0.6851, 0.0485], ["Zn", "4e", 0.4276, 0.0735, 0.7217], ["As", "4e", 0.0595, 0.0827, 0.7512], ["As", "4e", 0.4503, 0.7033, 0.062], ["O", "4e", 0.0195, 0.0647, 0.312], ["O", "4e", 0.0607, 0.6255, 0.6151], ["O", "4e", 0.0693, 0.2002, 0.6189], ["O", "4e", 0.2382, 0.0664, 0.8324], ["O", "4e", 0.2832, 0.6322, 0.0002], ["O", "4e", 0.4164, 0.2056, 0.5677], ["O", "4e", 0.4283, 0.6331, 0.6186], ["O", "4e", 0.4746, 0.1037, 0.3025]], "relaxed_in": "r²SCAN", "starting_structure": "a measured one from the Crystallography Open Database"}, "ground_state": {"method": "r²SCAN", "program": "our DFT code", "energy_above_hull_meV_per_atom": 0, "magnetic_order": "none"}, "notes_on_the_results": {"notes": ["Aligned by the mean electrostatic potential, HSE06's valence-band top lies 0.89 eV below r²SCAN's, and its conduction-band bottom 0.43 eV above r²SCAN's, whose gap is 3.75 eV with the supercell's settings. Unless it is said below, a deep level stays put while those edges move, so its depth changes by that edge's shift.", "The formation energies and levels are from single points in our DFT code with r²SCAN, at the same k-point, on the structures that VASP relaxed: the perfect cell's and the defect's at charges of +1, 0 and −1, and also as the trapped hole distorts it. The elements' energies are our DFT code's too, as the chemical potentials are. The structures, the spins, the orbitals that decide which states count and the relaxation that follows a capture are VASP's. So are r²SCAN's own gap and band edges above, and the energy by which the perfect crystal traps a carrier, which therefore compares only roughly with the energies here.", "At the level (0/−1) the hole is localised on a single O (one with 1 Si, 1 Sr and 1 Zn neighbours). Its energy is taken from the orbital that it empties, in the distorted cell with that orbital filled, since r²SCAN would spread it out, and moves with the valence-band top from r²SCAN to HSE06. It isn't known whether the defect can turn positive, since no starting structure put a second hole into the first one's distortion.", "At a charge of −1, it has 4 O at 1.63 Å, where As had 4 O at 1.69 Å. At a charge of 0 the defect has the localised hole. 65% of its orbital is on one O, with 22% on another O nearby. The first O's bond to Si, of 1.63 Å, lengthens by 0.05 Å, its bond to Zn, of 1.89 Å, lengthens by 0.09 Å, and its bond to Sr, of 2.59 Å, lengthens by 0.37 Å. The O moves 0.18 Å relative to those neighbours.", "At a charge of +1 it or the atoms near it can rearrange, but the best such structure that was found didn't come out stable: it has 4 O at 1.57 to 1.70 Å, where As had 4 O at 1.69 Å, and lies 0.3 Å off the site, and one O atom has moved 0.9 Å off its site, and two O have formed a bond of 1.57 Å.", "At a charge of 0 the defect can capture an electron from the conduction-band bottom, which frees 3.05 eV. The atoms then move, by 3.8 amu^½ Å in mass-weighted distance, and give 1.29 eV to phonons, so the emission peaks at 1.76 eV. Of that relaxation, 0.36 eV is the correction for the cell's size, mostly for the ions' polarisation beyond it. The motion and its forces are only those within the cell. By the forces that set off that motion, the phonons' mean energy is 61 meV, and so the Huang–Rhys factor is 21. That makes the band 0.66 eV wide at half its height in the cold, and 0.73 eV at 300 K. The two states' parabolas cross 0.60 eV up, which is the classical barrier to capture without light. Any error in HSE06's gap passes into these energies. Stiff modes rule the phonons' mean energy, so the Huang–Rhys factor is a lower bound. The electron is taken from its band's edge, though by this method it first traps itself in this crystal, by 0.45 eV, which would lower the zero-phonon line by as much. In our tests in GaN, this method's emission peaks were 0.15 to 0.9 eV too low.", "By this method a hole also traps itself in the perfect crystal, by 0.87 eV, so no more than the rest of its depth binds it to the defect.", "O₂ is taken as no richer than at 1000 K and 1 bar, and all else is at 0 K. With the Fermi level less than 1.41 eV below the conduction-band bottom its energy is below zero, so it would form until it had pushed the Fermi level back.", "Only the nearest neighbours are listed, so longer bonds may be left out. HSE06 often makes so wide a gap too narrow, by a few tenths of an eV or, in the widest, by over 2 eV, so levels may lie further from one edge or both than is given, and one just inside the true gap may be missed. The edges' error also passes into the formation energies of charged states, and of those with a shallow or localised carrier.", "With two or more holes, this defect may have a lower structure than the search found, since two O atoms can then bond, and not every pair was tried. So the values that this is likeliest to change aren't given, and the others are for the structures that were found."]}, "run_times": {"this_property": ["Our DFT code, r²SCAN single point (52 atoms, 16 k-points): 14 s on 16 vCPUs (AMD EPYC).", "Our DFT code, r²SCAN single point, 5 runs (104 atoms, 1 k-point): from 35 s to 3.4 min (both of those: charged cell) on 4 vCPUs (Intel Xeon), summing to 8.3 min.", "Our DFT code, HSE06 single point (52 atoms, 8 k-points): 3.6 min on 32 vCPUs (AMD EPYC).", "Our DFT code, r²SCAN single point with band energies (52 atoms, 36 k-points, bands at 4 k-points): 24 s on 16 vCPUs (AMD EPYC).", "Our DFT code, r²SCAN single point with band energies (52 atoms, 36 k-points, bands at 12 k-points): 66 s on 4 vCPUs (Intel Xeon).", "Our DFT code, r²SCAN DFPT Γ-point phonons, permittivity and Born charges with their ground state (52 atoms, 16 k-points, further k-points of its own for the field's response): 5.8 min on 16 vCPUs (AMD EPYC).", "pydefect, finite-size charge corrections, 19 runs: 2 to 4 s each on 4 vCPUs, summing to 48 s.", "Its runs, timed or not, include those on the perfect crystal, and any on an element, but not those behind its hull of competing phases."]}}